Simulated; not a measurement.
{"formula": "SrCa2AsN", "space_group": "P4/mmm", "property": "large polarons", "method": {"name": "r²SCAN, by Fröhlich's model and Feynman's solution of it, from the band masses, the Born charges and the vibrations at Γ", "program": "dft", "known_error": "In our tests on six simple semiconductors and halides, the electrons' coupling lay within 20% of the value that follows from measurements in five (listed by Devreese, arXiv:cond-mat/0004497) and was half of it in CuCl (whose measured phonon we took from memory), and holes, edges of d or f bands and compounds of Pb, Bi or Po weren't tested."}, "notes": ["Spin–orbit coupling is left out. Where an edge is made of the levels of As, other than s levels, it can change that carrier's mass severalfold, and the other values change with the mass.", "Masses are in electron masses, at the polar phonons' energy from each band edge, and α is the Fröhlich coupling. The model leaves out short-range forces, which can trap a carrier whatever its α."], "caution": "Some of these results are doubtful; see the notes after them.", "values": {"electron_frohlich_coupling": 1.33, "electron_polaron_binding_meV": 39, "electron_polaron_mass_m_e": 0.31, "hole_frohlich_coupling": 1.39, "hole_polaron_binding_meV": 40, "hole_polaron_mass_m_e": 0.36, "mean_longitudinal_polar_phonon_meV": 28}, "structure": {"cell": {"a": 4.767, "c": 5.061}, "sites": [["Sr", "1a", 0, 0, 0], ["Ca", "2e", 0, 0.5, 0.5], ["As", "1c", 0.5, 0.5, 0], ["N", "1b", 0, 0, 0.5]], "relaxed_in": "r²SCAN", "starting_structure": "a calculated one from the Alexandria database"}, "ground_state": {"method": "r²SCAN", "program": "dft", "energy_above_hull_meV_per_atom": 32, "magnetic_order": "none"}, "notes_on_the_results": {"notes": ["ε∞ is 8.01 and ε₀ is too large to be sure of, and 1/ε∞ − 1/ε₀, as a mean over directions, is 0.109. The longitudinal polar modes that screen most lie between 10 and 55 meV. One mean stands for them only roughly.", "Electrons, at Γ: the conductivity mass is 0.22, and α uses ⟨√m⟩² = 0.28. Summed over the polar modes, α is 1.33, and with a mean phonon of 29 meV the length √(ħ/2mω) is 21.6 Å. The polaron is bound by 39.0 meV, and its mass is 0.31. With the band's anisotropy, the coupling is taken to add to the polaron's mass as α = 1.88 would in a round band. By direction and band, the masses run from about 0.094 to 0.62 or more, so one mass stands for them only roughly.", "Holes, at Γ: the conductivity mass is 0.26, and α uses ⟨√m⟩² = 0.30. Summed over the polar modes, α is 1.39, and with a mean phonon of 29 meV the length √(ħ/2mω) is 21.0 Å. The polaron is bound by 40.3 meV, and its mass is 0.36. With the band's anisotropy, the coupling is taken to add to the polaron's mass as α = 1.79 would in a round band. By direction and band, the masses run from about 0.12 to 0.56 or more, so one mass stands for them only roughly.", "With so narrow a calculated gap, ε∞ and a light band's mass can be far off, and the polarons' values with them.", "The remaining notes are on the crystal's structure and ground state.", "At its size, the gap in r²SCAN is typically 20 to 40% too narrow, by our tests, and can be under half the real one."]}, "run_times": {"this_property": ["r²SCAN DFPT Γ-point phonons, permittivity and Born charges with their ground state (5 atoms, 320 k-points, further k-points of its own for the field's response): 41 s on 16 vCPUs (Intel Xeon).", "r²SCAN DFPT Γ-point phonons with their ground state (5 atoms, 1,296 k-points): 46 s on 16 vCPUs (Intel Xeon).", "r²SCAN single point with band energies (5 atoms, 192 k-points, bands at 49 k-points): 13 s on 4 vCPUs (Intel Xeon).", "Together these used 24 vCPU-minutes."]}}